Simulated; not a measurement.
{"formula": "SrCaN", "space_group": "C2/m", "property": "plasma frequency and Fermi velocity", "method": {"name": "r²SCAN+rVV10", "program": "The DFT code and BoltzTraP2 26.3.1", "known_error": "In our tests on 28 metals, its plasma frequencies missed the measured ones by 13% in the median and were mostly too high, most of all in the magnets Fe and FeSn, at 1.7 and 2.6 times the measured."}, "notes": ["BoltzTraP2 interpolated the bands from 1130 irreducible k-points. The sums over the Fermi surface are at 300 K, without spin–orbit coupling. The plasma frequency is Drude's, unscreened. All electrons are taken to have one mean free path λ, which isn't calculated. Correlations that make electrons heavier are left out."], "values": {"plasma_frequency_eV": 2.66, "rms_fermi_velocity_1e5_m_per_s": 5.07, "resistivity_times_mean_free_path_1e-16_ohm_m2": 35.4, "lowest_plasma_frequency_eV": 0.9, "highest_plasma_frequency_eV": 3.24, "resistivity_times_mean_free_path_along_best_axis_1e-16_ohm_m2": 23.5, "resistivity_times_mean_free_path_along_worst_axis_1e-16_ohm_m2": 307}, "structure": {"cell": {"a": 13.733, "b": 3.704, "c": 6.4, "beta": 102.31}, "sites": [["Sr", "4i", 0.1453, 0, 0.3684], ["Ca", "4i", 0.3396, 0, 0.1246], ["N", "4i", 0.249, 0, 0.7585]], "relaxed_in": "r²SCAN+rVV10", "starting_structure": "a calculated one from the Alexandria database"}, "ground_state": {"method": "r²SCAN+rVV10", "program": "dft", "energy_above_hull_meV_per_atom": 5, "magnetic_order": "none"}, "notes_on_the_results": {"notes": ["The plasma frequency is 3.24 eV along b, 3.14 along c and 0.90 normal to the bc plane, with a root mean square of 2.66. On their own k-mesh, these sums have 0.28 states per eV and atom at the Fermi level.", "The resistivity times λ is 23.5 × 10⁻¹⁶ Ω m² along b, 25.6 along c and 307 normal to the bc plane, with a harmonic mean of 35.4."]}, "run_times": {"this_property": ["r²SCAN+rVV10 single point with band energies, 5 runs (6 atoms, 288 k-points): from 8 s (bands at 148 k-points) to 16 s (bands at 1,130 k-points) on 16 vCPUs (AMD EPYC), summing to 63 s.", "BoltzTraP2, band interpolation and Boltzmann transport, 3 runs (6 atoms, 2 bands): from 2 s (148 irreducible k-points) to 6 s (1,130 irreducible k-points) on 4 vCPUs (AMD EPYC), summing to 10 s.", "Together these used 17 vCPU-minutes."]}}